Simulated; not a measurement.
{"formula": "CoPd3Cu", "space_group": "C2/m", "property": "band gap", "method": {"name": "HSE06, without phonons or spin–orbit coupling", "program": "dft", "known_error": "In our tests HSE06 closed several narrow gaps, of up to 0.3 eV, and an optical one of 0.75 eV. A zero can also be false where the real crystal has a lower symmetry."}, "notes": ["The remaining notes are on the crystal's structure and ground state.", "r²SCAN puts the magnetic metals Cr, Fe and Co too low in energy beside many of their compounds, so one that has been made can seem unstable, most of all where that element is among its competing phases.", "r²SCAN can give a metal moments that are too large, or that the real one lacks, and can choose the wrong order."], "structure": {"cell": {"a": 16.679, "b": 2.786, "c": 5.964, "beta": 100.58}, "sites": [["Co", "4i", 0.1974, 0, 0.3902], ["Pd", "4i", 0.2087, 0, 0.8199], ["Pd", "4i", 0.3907, 0, 0.938], ["Pd", "4i", 0.4129, 0, 0.4608], ["Cu", "4i", -0.0015, 0, 0.2164]], "relaxed_in": "r²SCAN", "starting_structure": "a calculated one from the Alexandria database"}, "values": {"band_gap_eV": 0.0}, "ground_state": {"method": "r²SCAN", "program": "dft", "energy_above_hull_meV_per_atom": 31, "band_gap_eV": 0.0, "magnetic_order": "ferromagnetic"}, "notes_on_the_results": {"notes": ["Neither spin has a gap at the Fermi level in HSE06."]}, "run_times": {"this_property": ["HSE06 single point with band energies (10 atoms, 120 k-points, bands at 11 k-points, spin-polarised): 87 s on 16 vCPUs (AMD EPYC).", "HSE06 single point (10 atoms, 120 k-points, spin-polarised): 97 s on 16 vCPUs (AMD EPYC).", "Together these used 49 vCPU-minutes."]}}